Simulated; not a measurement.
{"material": "amorphous SiO₂/largely crystalline HfO₂ with an oxide layer of 75% Tb and 25% P", "family": "dipole layers between amorphous silica and largely crystalline hafnia", "design": {"dopant": "Tb", "codopant": "P", "share": 25}, "added_cations_1e14_per_cm2": {"P": 1.81, "Tb": 5.44}, "method": "Learned potentials made this structure. NEP89 quenched the two films, and PET-MAD relaxed them, and then, with every mass set to 25 u, melted the middle of the stack at 5000 K, held it at 3200 K for 4.5 ps, cooled it to 1400 K in 9 ps and then to 100 K, and relaxed it. r²SCAN in our DFT code at 500 eV (PAW, Γ point, dipole correction) then relaxed it for up to 12 steps, towards 0.12 eV/Å. Atoms tagged 0 stayed where the potentials put them, and those tagged 2 moved as one body. The undoped stacks' and crystalline oxides' values were calculated beforehand in our DFT code, with the same PAW files. A threshold shift is the vacuum step of a blank, which is the same stack with a layer of HfO₂, less this stack's. The learned potential is poor for open 4f shells, so it melted Y in place of Tb, and only the DFT relaxation tells the two apart. There Tb is trivalent, with its 4f electrons held in the core, so their levels are left out of the gap. In trials with P alone, no chain of bonds joined the silica to the hafnia in 3 of 16 cells. The shift of such a cell is that of two separate faces with the oxide between them, and not of a bonded gate stack.", "check_against_measurements": "This method missed its check: for six elements, differences between mean shifts were 0.32 V off, where 0.25 was allowed and predicting no change gives 0.44. That supports a large change's direction, and not its size. The other quantities are unchecked. No measured shift was compared for P. No measured shift was compared for Tb.", "limits": "There is no silicon channel, gate metal or fixed charge, and the layer was put at the interface by hand. The potentials have no explicit long-range electrostatics. PET-MAD's energies favour large dipoles more than r²SCAN's do, so it probably exaggerates differences between layers. The slab's free faces can set its gap. The melt's height is fixed by an assumed volume for each oxide, which the added thickness mostly repeats.", "note": "This is one small glass. Its step scatters from glass to glass by 0.6 to 1.2 V, depending on the layer, so only the mean of many is a prediction. A state's shares are as our DFT code divides it among the atoms, and another division would give other shares.", "caution": "Some of these results are doubtful; see the notes after them.", "zero_of_the_shifts": "The blank only adds HfO₂ to HfO₂, which should shift nothing, yet its vacuum step lies 0.26 ± 0.05 V from that of the stack with no layer, for an unknown cause. So the zero of these shifts is unsure by about that much, and those from the blank were mostly more negative than the measured ones.", "threshold_shift_of_all_cells_V": {"mean": -0.314, "standard_error": 0.079, "cells": 126, "mean_from_the_stack_with_no_layer": -0.048}, "r2SCAN": {"vacuum_step_hafnia_less_silica_eV": -0.302, "slab_gap_eV": 3.74, "highest_filled_state_shares": {"O": 0.96, "Si": 0.0, "Hf": 0.04, "P": 0.0, "Tb": 0.0}, "lowest_empty_state_shares": {"O": 0.66, "Si": 0.2, "Hf": 0.01, "P": 0.0, "Tb": 0.13}, "threshold_shift_V": -1.642, "largest_force_left_eV_per_angstrom": 0.093, "dopants": {"P": {"effective_coordination_number": 3.95, "oxygen_bond_angstrom": 1.534, "share_of_its_oxygens_on_Si": 0.38, "share_of_its_oxygens_on_Hf": 0.25}, "Tb": {"effective_coordination_number": 5.27, "oxygen_bond_angstrom": 2.275, "share_of_its_oxygens_on_Si": 0.35, "share_of_its_oxygens_on_Hf": 0.5}}, "Si_O_Si_bridges": 42, "oxygens_on_one_Si": 12, "O_O_bonds": 0}, "structure_from_the_learned_potentials": {"cell_angstrom": [10.5, 10.5, 30.0], "elements": "O O O O O Si Si O Si Si Si Si O O O O O O Si O O O Si O Si Si O Si Si O O O O O O Si O O O O Si O O O O Si Si Si O O O Si Si Si O O O O O O O Si O O O Si O O Si Si O O Hf Hf O Hf Hf O Hf O O O O O Hf O O O O Hf O O Hf Hf Hf Hf Hf O Hf O O Hf Hf O O O O O O O O Hf O O Hf O Hf O O O O O Hf O O Hf O O O O O Hf O O O O Hf O Hf O O O Hf O P O O O Tb Tb O Tb Tb O O O O Tb O O O Tb P O O O", "tags": "1110001010101101001111000100110001011100111010110101001111011100011100002121211222111211111221211111222121112222222222212111111221222111211212221111111111111111111111", "positions_angstrom": [[0.98, 0.066, 11.711], [1.967, 8.355, 10.812], [10.166, 7.277, 17.294], [3.056, 2.138, 5.516], [9.836, 2.84, 7.808], [6.588, 8.017, 8.765], [8.951, 4.192, 14.489], [6.633, 6.939, 7.561], [3.128, 8.202, 9.694], [5.746, 5.693, 7.073], [5.57, 4.489, 12.92], [9.728, 3.36, 6.254], [9.924, 7.858, 7.628], [6.367, 3.109, 12.51], [7.892, 8.933, 8.61], [3.473, 10.0, 12.204], [4.562, 0.267, 6.683], [6.863, 2.815, 7.748], [5.613, 7.093, 11.393], [2.578, 2.216, 11.564], [8.693, 4.833, 13.053], [6.677, 7.49, 10.277], [1.737, 2.535, 6.349], [1.404, 1.349, 7.425], [3.181, 6.99, 6.928], [9.992, 6.912, 9.047], [0.522, 5.616, 8.757], [4.098, 9.515, 7.549], [2.267, 8.524, 14.855], [5.437, 9.853, 14.018], [2.936, 9.624, 8.701], [5.341, 8.984, 8.438], [10.031, 4.957, 6.379], [1.356, 8.742, 13.48], [1.696, 6.51, 6.527], [1.071, 1.609, 11.377], [4.25, 7.641, 10.773], [3.563, 7.9, 14.035], [3.284, 7.019, 8.563], [5.412, 4.876, 8.434], [4.783, 0.212, 12.795], [0.517, 1.885, 9.912], [5.944, 5.471, 11.631], [1.871, 3.975, 7.118], [8.377, 2.722, 14.816], [6.883, 3.196, 6.154], [1.946, 9.332, 12.104], [3.303, 2.741, 12.902], [3.531, 8.483, 6.427], [4.368, 1.65, 13.497], [0.426, 2.668, 5.393], [5.118, 8.2, 14.193], [5.512, 3.273, 8.548], [0.095, 1.511, 8.381], [10.099, 8.41, 9.871], [5.943, 4.816, 14.41], [8.826, 6.062, 9.731], [1.842, 7.529, 16.018], [6.562, 4.777, 6.024], [5.909, 0.653, 11.686], [7.975, 2.394, 10.691], [9.443, 9.19, 8.55], [9.449, 0.382, 8.283], [4.343, 6.039, 6.348], [8.344, 2.953, 5.546], [6.5, 2.106, 11.18], [5.47, 2.746, 10.07], [5.886, 7.638, 12.876], [0.892, 5.282, 7.219], [4.426, 1.811, 6.306], [4.299, 2.592, 7.73], [5.72, 2.302, 5.458], [7.348, 1.887, 24.177], [0.503, 0.154, 20.06], [2.095, 0.744, 24.596], [10.156, 7.433, 20.673], [3.847, 1.894, 24.176], [5.598, 9.541, 21.063], [7.299, 9.078, 20.067], [2.092, 5.997, 24.604], [0.344, 3.147, 22.598], [9.095, 8.437, 24.545], [2.589, 5.562, 17.956], [1.596, 1.844, 20.44], [3.584, 2.258, 20.672], [5.599, 0.743, 24.599], [10.335, 3.402, 18.258], [3.132, 7.213, 19.9], [8.072, 5.513, 18.186], [0.316, 3.502, 20.284], [9.616, 1.72, 20.422], [0.342, 5.672, 22.789], [3.842, 7.147, 24.174], [1.791, 7.336, 18.06], [9.095, 9.805, 23.067], [3.837, 5.316, 19.519], [7.166, 5.274, 20.004], [5.464, 4.88, 21.002], [2.876, 0.225, 17.328], [5.605, 5.767, 18.634], [9.092, 5.995, 24.607], [0.344, 1.89, 24.177], [5.596, 9.808, 23.071], [3.801, 0.592, 19.257], [5.594, 5.999, 24.603], [2.17, 9.827, 20.978], [3.973, 3.286, 19.06], [5.76, 8.679, 18.787], [7.347, 0.422, 22.779], [5.594, 3.186, 24.551], [9.095, 3.182, 24.559], [2.094, 9.811, 23.068], [2.091, 8.438, 24.54], [0.344, 8.398, 22.587], [7.345, 7.144, 24.176], [0.344, 0.425, 22.781], [9.094, 4.554, 23.084], [7.354, 3.145, 22.598], [5.591, 8.44, 24.546], [0.599, 8.549, 19.403], [3.845, 8.399, 22.588], [9.275, 9.53, 20.929], [9.827, 5.204, 17.608], [8.197, 7.141, 20.319], [0.392, 1.47, 15.018], [7.583, 1.992, 20.79], [0.915, 0.553, 18.088], [7.349, 8.394, 22.589], [3.844, 5.672, 22.791], [7.27, 3.321, 19.412], [3.848, 0.425, 22.783], [5.594, 4.56, 23.081], [2.096, 3.185, 24.551], [8.505, 9.074, 18.208], [7.416, 0.849, 16.569], [6.03, 3.496, 16.784], [0.343, 7.146, 24.173], [9.07, 4.455, 20.988], [3.91, 9.082, 20.05], [9.093, 0.739, 24.597], [0.254, 5.908, 19.417], [7.346, 5.671, 22.79], [2.092, 4.558, 23.08], [3.846, 3.147, 22.594], [9.149, 8.408, 16.95], [4.75, 0.779, 16.715], [5.572, 7.72, 15.633], [7.286, 0.515, 19.462], [9.554, 1.139, 16.76], [6.511, 5.655, 16.533], [9.841, 9.524, 16.186], [6.291, 2.202, 15.224], [8.189, 4.574, 11.054], [2.221, 4.305, 20.882], [0.252, 2.39, 12.609], [8.773, 5.121, 15.796], [2.226, 2.846, 14.109], [6.341, 9.435, 16.882], [3.982, 4.167, 12.707], [3.099, 8.931, 18.039], [5.545, 1.882, 20.855], [5.698, 2.007, 18.393], [0.695, 2.603, 14.107], [7.952, 7.805, 16.223], [0.136, 3.955, 14.55], [2.581, 9.982, 15.493]]}, "structure_after_r2SCAN": {"cell_angstrom": [10.5, 10.5, 30.0], "elements": "O O O O O Si Si O Si Si Si Si O O O O O O Si O O O Si O Si Si O Si Si O O O O O O Si O O O O Si O O O O Si Si Si O O O Si Si Si O O O O O O O Si O O O Si O O Si Si O O Hf Hf O Hf Hf O Hf O O O O O Hf O O O O Hf O O Hf Hf Hf Hf Hf O Hf O O Hf Hf O O O O O O O O Hf O O Hf O Hf O O O O O Hf O O Hf O O O O O Hf O O O O Hf O Hf O O O Hf O P O O O Tb Tb O Tb Tb O O O O Tb O O O Tb P O O O", "tags": "1110001010101101001111000100110001011100111010110101001111011100011100002121211222111211111221211111222121112222222222212111111221222111211212221111111111111111111111", "positions_angstrom": [[0.833, 0.106, 11.51], [1.9, 8.341, 10.759], [9.869, 7.707, 17.114], [3.056, 2.138, 5.516], [9.836, 2.84, 7.808], [6.588, 8.017, 8.765], [8.798, 4.447, 14.382], [6.633, 6.939, 7.561], [3.091, 8.218, 9.679], [5.746, 5.693, 7.073], [5.456, 4.574, 12.792], [9.728, 3.36, 6.254], [9.94, 7.897, 7.586], [6.257, 3.168, 12.478], [7.892, 8.933, 8.61], [3.3, 10.11, 12.1], [4.562, 0.267, 6.683], [6.863, 2.815, 7.748], [5.571, 7.165, 11.376], [2.425, 2.29, 11.511], [8.494, 4.972, 12.903], [6.676, 7.562, 10.301], [1.737, 2.535, 6.349], [1.404, 1.349, 7.425], [3.181, 6.99, 6.928], [9.948, 6.897, 8.972], [0.522, 5.616, 8.757], [4.098, 9.515, 7.549], [2.044, 8.698, 14.72], [5.203, 9.918, 13.974], [2.936, 9.624, 8.701], [5.341, 8.984, 8.438], [10.031, 4.957, 6.379], [1.13, 8.864, 13.348], [1.696, 6.51, 6.527], [0.927, 1.677, 11.353], [4.233, 7.746, 10.745], [3.324, 8.008, 13.888], [3.284, 7.019, 8.563], [5.412, 4.876, 8.434], [4.587, 0.302, 12.757], [0.421, 2.012, 9.884], [5.865, 5.535, 11.51], [1.871, 3.975, 7.118], [8.242, 3.003, 14.84], [6.883, 3.196, 6.154], [1.793, 9.395, 11.989], [3.161, 2.872, 12.809], [3.531, 8.483, 6.427], [4.189, 1.761, 13.419], [0.426, 2.668, 5.393], [4.877, 8.269, 14.117], [5.512, 3.273, 8.548], [0.095, 1.511, 8.381], [10.053, 8.349, 9.853], [5.791, 4.958, 14.267], [8.71, 6.039, 9.495], [1.583, 7.75, 15.894], [6.562, 4.777, 6.024], [5.772, 0.692, 11.688], [7.917, 2.356, 10.736], [9.44, 9.189, 8.546], [9.449, 0.382, 8.283], [4.343, 6.039, 6.348], [8.344, 2.953, 5.546], [6.431, 2.109, 11.204], [5.447, 2.776, 10.066], [5.749, 7.672, 12.879], [0.892, 5.282, 7.219], [4.426, 1.811, 6.306], [4.299, 2.592, 7.73], [5.72, 2.302, 5.458], [7.045, 2.328, 23.992], [0.21, 0.564, 19.9], [1.792, 1.184, 24.411], [9.838, 7.851, 20.515], [3.544, 2.335, 23.991], [5.295, 9.955, 20.875], [6.997, 9.494, 19.881], [1.789, 6.438, 24.419], [0.042, 3.588, 22.413], [8.792, 8.878, 24.36], [2.246, 5.905, 17.84], [1.3, 2.262, 20.266], [3.288, 2.669, 20.508], [5.297, 1.184, 24.414], [10.045, 3.8, 18.084], [2.869, 7.622, 19.7], [7.833, 5.896, 18.006], [0.028, 3.91, 20.116], [9.32, 2.132, 20.232], [0.04, 6.113, 22.604], [3.54, 7.588, 23.989], [1.503, 7.708, 17.945], [8.793, 10.246, 22.882], [3.563, 5.708, 19.344], [6.876, 5.68, 19.81], [5.174, 5.312, 20.825], [2.55, 0.586, 17.09], [5.332, 6.158, 18.445], [8.79, 6.436, 24.422], [0.042, 2.331, 23.992], [5.294, 10.249, 22.886], [3.479, 0.998, 19.022], [5.292, 6.44, 24.418], [1.888, 10.26, 20.794], [3.722, 3.691, 18.915], [5.437, 9.121, 18.602], [7.045, 0.863, 22.594], [5.292, 3.626, 24.366], [8.793, 3.623, 24.374], [1.791, 10.252, 22.883], [1.789, 8.879, 24.355], [0.041, 8.839, 22.402], [7.043, 7.585, 23.991], [0.041, 0.866, 22.596], [8.792, 4.995, 22.899], [7.052, 3.586, 22.413], [5.288, 8.88, 24.361], [0.302, 8.949, 19.259], [3.543, 8.84, 22.403], [8.969, 9.934, 20.747], [9.596, 5.623, 17.442], [7.889, 7.551, 20.128], [0.32, 1.817, 15.102], [7.291, 2.43, 20.63], [0.631, 0.938, 17.944], [7.047, 8.835, 22.404], [3.541, 6.112, 22.606], [6.944, 3.724, 19.244], [3.546, 0.866, 22.598], [5.292, 5.0, 22.896], [1.794, 3.625, 24.366], [8.153, 9.433, 17.998], [7.09, 1.171, 16.469], [5.753, 3.805, 16.656], [0.04, 7.587, 23.988], [8.768, 4.868, 20.802], [3.615, 9.514, 19.853], [8.791, 1.179, 24.412], [-0.041, 6.334, 19.253], [7.044, 6.112, 22.605], [1.789, 4.998, 22.895], [3.544, 3.588, 22.409], [8.861, 8.837, 16.74], [4.425, 1.138, 16.485], [5.252, 7.837, 15.586], [7.042, 0.927, 19.318], [9.229, 1.598, 16.704], [6.281, 5.921, 16.388], [9.577, 9.98, 16.048], [6.043, 2.5, 15.107], [8.068, 4.586, 10.912], [1.932, 4.732, 20.702], [0.115, 2.421, 12.603], [8.613, 5.481, 15.596], [2.096, 3.115, 14.001], [6.007, 9.731, 16.648], [3.883, 4.258, 12.522], [2.778, 9.324, 17.85], [5.245, 2.247, 20.686], [5.397, 2.29, 18.25], [0.571, 2.839, 14.06], [7.708, 8.245, 15.933], [-0.016, 4.216, 14.345], [2.386, 10.178, 15.279]]}, "notes_on_the_results": {"known_limit": "Where our DFT code holds a lanthanide's 4f shell in the core, it uses pslibrary's PAW files with an added f projector. That projector was set by agreement with VASP, so a repeat in VASP isn't wholly independent. "}, "run_times": ["melt and quench of 2 cells with the learned potential PET-MAD, 64 runs (166 atoms): 2,420 to 5,360 s each on 4 vCPUs (AMD EPYC, Intel Xeon).", "r²SCAN relaxation in our DFT code, 128 runs (166 atoms): 146 to 1,028 s each on 16 vCPUs (AMD EPYC, Intel Xeon).", "HSE06 single point in our DFT code, 4 runs (166 atoms): 544 to 955 s each on 16 vCPUs (AMD EPYC, Intel Xeon)."]}